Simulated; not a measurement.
{"formula": "LaCeO2Se", "space_group": "P3m1", "property": "magnetic ground state among collinear orders", "method": {"name": "r²SCAN", "program": "dft", "known_error": "On compounds of Ce, Yb and the actinides in our tests, it told rightly whether a magnet has a net moment or is an antiferromagnet in 29 of 41, and gave moments to 30 of 43 that have no magnetic order. Its competing phases and elements may have used any of our builds. Put on one zero, their energies agreed within 0.13 meV per atom in nine of ten, but about one magnetic run in fifty ended in another state."}, "notes": ["The moments are spins alone, and a site's is that within a sphere whose radius is about 0.4 of its atom's shortest bond.", "r²SCAN leaves the 4f electron of trivalent Ce at the Fermi level, which can make an insulator a metal. A partly filled 4f shell has several states in r²SCAN, and a calculation can end in one that is up to 0.1 eV per atom above the lowest.", "Beside the open 4f shell of trivalent Ce, Eu or Yb, the gap in r²SCAN usually opens at the 4f levels, and was 4 to 8 times too narrow in our tests on five oxides.", "The moment on Ce is the spin alone, without the orbital moment, which opposes the spin and is usually larger."], "caution": "Some of these results are doubtful; see the notes after them.", "values": {"magnetic_order": "ferromagnetic", "kind_of_order_is_decided_in_this_method": false, "net_moment_μB_per_formula_unit": 1.0, "magnetisation_T": 0.11, "site_moments_μB": {"Ce": 0.91}, "list_of_orders": [{"order": "parallel spins", "energy_meV_per_magnetic_atom": 0}, {"order": "spins opposed in none of the Ce–Ce pairs at 4.06 Å, none at 7.03 Å and all at 7.14 Å", "energy_meV_per_magnetic_atom": 0.2}, {"order": "spins opposed in 2/3 of the Ce–Ce pairs at 4.06 Å, 1/3 at 7.03 Å and none at 7.14 Å", "energy_meV_per_magnetic_atom": 1.8}, {"order": "spins opposed in 2/3 of the Ce–Ce pairs at 4.06 Å, 1/3 at 7.03 Å and all at 7.14 Å", "energy_meV_per_magnetic_atom": 1.9}]}, "structure": {"cell": {"a": 4.061, "c": 7.136}, "sites": [["La", "1a", 0, 0, 0], ["Ce", "1b", "1/3", "2/3", 0.4219], ["O", "1a", 0, 0, 0.3368], ["O", "1b", "1/3", "2/3", 0.0888], ["Se", "1c", "2/3", "1/3", 0.7072]], "relaxed_in": "r²SCAN", "starting_structure": "a calculated one from the Open Quantum Materials Database"}, "ground_state": {"method": "r²SCAN", "program": "dft", "energy_above_hull_meV_per_atom": 1}, "notes_on_the_results": {"notes": ["By their coarse meshes of k-points, the list's energies can be several meV off.", "The magnetic order is undecided, since the lowest states are too close to rank with confidence. One of them has opposed spins and no net moment, and the values are for another.", "This is the lowest state found from seven collinear starts. The list's distances and energies, per Ce, are from rougher runs with fewer k-points, on the structure relaxed from parallel spins. With the full k-points, and relaxed only where that promised a gain, the best other state lies 0.2 meV per Ce higher. The gap depends on the order: in r²SCAN and on the same k-points, another state, with opposed spins and no net moment, has a gap that is 0.06 eV wider. In the rougher runs, an opposed order at +2.5 meV per Ce has a gap in r²SCAN that is 0.16 eV wider than parallel spins'. The list leaves out further states, from +2.5 up."]}}